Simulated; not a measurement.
{"formula": "Ni3S2", "space_group": "R32", "property": "relaxed structure and ground state", "method": {"name": "r²SCAN+D4", "program": "dft", "in_general": "The crystal is relaxed with density functional theory in a plane-wave PAW code, using r²SCAN+D4, with spin. That is r²SCAN, a meta-GGA functional, with the D4 correction for dispersion forces. DFT starts from a learned potential's guess (PET-MAD or PET-OMat) where that lies near the starting structure, and from the starting structure too where the guess goes far. A few collinear magnetic orders are tried wherever a moment survives, and the relaxation keeps the starting symmetry unless such an order lowers it. All this is at 0 K, for perfectly ordered crystals, without zero-point energy, spin–orbit coupling or a Hubbard U. D4 adds an attraction between pairs of atoms, whose strength goes by their elements, their numbers of neighbours and their estimated charges, and a term for triples. For many elements the pairs' strength can change abruptly with the number of neighbours, which put steps of up to 40 meV per atom in the energies of their measured crystals as we scaled the cells. Such steps turned up with Be, Na, Mg, K, Ca, Cr, Mn, Fe, Co, Ni, Rb, Sr, Tc, Ru, Pd, In, Sn, Cs, Ba, Eu, Re, Os, Tl and Pb, though seldom with some of them. Smaller ones, of up to about 7 meV per atom, also turned up with some of the other elements, most often Mo and W."}, "notes": ["The dispersion term of r²SCAN+D4 can change abruptly with an atom's number of neighbours. As we scaled measured crystals' cells, this put steps of up to 12 meV per atom in the energies of some with Ni. We didn't check this crystal or its elements' references for such a step. One could make its cell and energy wrong."], "values": {"volume_Å3_per_atom": 13.01, "density_g_per_cm3": 6.13, "formation_energy_eV_per_atom": -0.455, "band_gap_eV": 0.0, "magnetic_order": "none"}, "structure": {"cell": {"a": 5.658, "c": 7.038}, "sites": [["Ni", "9d", 0.7446, 0, 0], ["S", "6c", 0, 0, 0.2461]], "relaxed_in": "r²SCAN+D4", "starting_structure": "a measured one from the Crystallography Open Database", "before_relaxation": {"space_group": "R32", "cell": {"a": 5.746, "c": 7.135}, "sites": [["Ni", "9d", 0.747, 0, 0], ["S", "6c", 0, 0, 0.245]]}}, "measured": ["Measured at an unlisted temperature: a = 5.746 Å and c = 7.135 Å (Fleet, American Mineralogist 62, 341, 1977; COD 9000564). The relaxed volume is 4.4% smaller. In the measured cell, the relaxed fractional coordinates put every atom within 0.02 Å of its measured place."], "notes_on_the_results": {"notes": ["Relaxed Ni₃S₂: space group R32, 5 atoms in the primitive cell, 13.01 Å³ per atom, 6.13 g/cm³", "Neighbours: Ni has 4 S (2 at 2.23 and 2 at 2.26 Å) and 4 Ni (2 at 2.47 and 2 at 2.50 Å) [NiS₄ tetrahedron, angles 100 to 128°]. S has 6 Ni (3 at 2.23 and 3 at 2.26 Å).", "Formation energy: −0.455 eV per atom, from ferromagnetic fcc Ni (space group Fm-3m) and orthorhombic S₈ (space group Fddd).", "Magnetism: no moments. No lower state came from starting with parallel spins.", "Band gap (r²SCAN+D4): none, so it is a metal. The density of states at the Fermi level, averaged over about 0.1 eV, is 0.40 per eV per atom."]}, "run_times": {"this_calculation": ["The learned potential PET-OMat, first guess at the structure, which DFT may not use (5 atoms): 16 s on 4 vCPUs (Intel Xeon).", "r²SCAN+D4 single point, 5 runs (5 atoms): from 7 s (500 k-points, light settings) to 56 s (500 k-points, spin-polarised, light settings) on 4 vCPUs (Intel Xeon), summing to 1.9 min.", "r²SCAN+D4 relaxation (5 atoms, 9×9×9 k-mesh, 4 steps): 44 s on 4 vCPUs (Intel Xeon).", "r²SCAN+D4 single point with band energies (5 atoms, 686 k-points, bands at 371 k-points): 29 s on 4 vCPUs (Intel Xeon).", "Together these used 14 vCPU-minutes."]}}